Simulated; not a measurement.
{"formula": "HfZrTi", "space_group": "P-6m2", "property": "orbital make-up of the electronic states", "method": {"name": "r²SCAN, with Löwdin's projections of the states", "program": "our DFT code", "known_error": "In our tests on 61 crystals, our DFT code and VASP agreed within 0.05 eV on a centre and 1 point on a share nine times in ten, but another choice of orbitals often changes a share by 10 to 60% of itself, and typically moves a centre by 0.1 eV, or by 0.3 for an early metal's d and 0.7 for a metal's p."}, "notes": ["Our DFT code projects the states on free atoms' orbitals, made orthogonal by Löwdin's method, and our own script averages over energy, so counts and shares are approximate.", "A shell's centre is the mean energy of the middle 80% of its filled states, over all its element's atoms, and its marks are the means around their 10% and 90% points. Its count includes its share of the bonds, so a formally empty shell has one too.", "Energies are from the Fermi level, and states are counted down to −17 eV. A shell may have gaps between its marks, so its centre is a mean and needn't be a level. Weight in a distant band can pull a mark far out, and the centre too.", "Densities of states are of both spins, and are converged to about 5%, except beside narrow peaks and in dips. Those at the Fermi level are averaged over about 0.1 eV, so beside a steep edge they take in its tail.", "The rest of the states lies in shells that aren't named, such as most elements' outer s, or in no orbital, as between the atoms. Most metals' empty p shells aren't projected on, so their neighbours' counts and shares take in part of that weight.", "These states are calculated without spin–orbit coupling, which would split Hf 5d."], "caution": "The crystal's structure or ground state is in some doubt; see the notes after the results.", "values": {"filled_shells": {"Hf 5d": {"electrons_per_atom": 2.9, "centre_eV": -1.73, "lower_mark_eV": -3.0, "upper_mark_eV": -0.6}, "Zr 4d": {"electrons_per_atom": 3.3, "centre_eV": -1.61, "lower_mark_eV": -3.1, "upper_mark_eV": -0.5}, "Ti 3d": {"electrons_per_atom": 2.9, "centre_eV": -1.25, "lower_mark_eV": -2.7, "upper_mark_eV": -0.4}}, "states_at_the_fermi_level_per_eV_per_atom": 0.86, "mean_states_per_eV_per_atom_in_ranges_from_the_fermi_level": {"−1.5 to 0 eV": 1.15, "−0.3 to 0 eV": 0.63, "0 to 0.3 eV": 0.95, "0 to 1.5 eV": 1.64}, "shares_at_the_fermi_level_percent": {"Ti 3d": 37, "Zr 4d": 28, "Hf 5d": 22, "the rest": 13}, "states_at_the_fermi_level_per_eV_per_atom_of_its_element": {"Hf 5d": 0.57, "Zr 4d": 0.71, "Ti 3d": 0.95}}, "structure": {"cell": {"a": 4.864, "c": 3.057}, "sites": [["Hf", "1a", 0, 0, 0], ["Zr", "1d", "1/3", "2/3", 0.5], ["Ti", "1f", "2/3", "1/3", 0.5]], "relaxed_in": "r²SCAN", "starting_structure": "a calculated one from the Open Quantum Materials Database"}, "ground_state": {"method": "r²SCAN", "program": "our DFT code", "energy_above_hull_meV_per_atom": 47, "magnetic_order": "ferromagnetic", "kind_of_order_is_decided_in_this_method": false}, "notes_on_the_results": {"notes": ["Within 1.5 eV of the Fermi level the density of states, per eV and atom and averaged over about 0.1 eV, is highest (3.06) at +1.35 eV. Within 1.5 eV of the Fermi level it is lowest (0.56) at −0.20 eV.", "The remaining notes are on the crystal's structure and ground state.", "Another structure of this formula, one from OQMD in space group P6_3/mmc, lies 31 meV per atom below the crystal.", "The magnetic order is undecided, since the lowest states are too close to rank with confidence. DFT often gives a metal weak moments that the real one lacks, so this one's may not be real."]}, "run_times": {"this_property": ["Our DFT code, r²SCAN single point with density of states (3 atoms, 972 k-points, 5,376-point k-mesh for the density of states, spin-polarised): 2.0 min on 4 vCPUs (Intel Xeon)."]}}